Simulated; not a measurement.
{"formula": "K3LiU2Se6", "space_group": "C2/m", "property": "relaxed structure and formation energy", "method": {"name": "r²SCAN+rVV10", "program": "dft", "known_error": "On compounds of Pa to Cm in our tests, with or without rVV10, it missed over 50 measured formation enthalpies by 0.07 to 0.08 eV per atom and 147 volumes by 2.2% on average. Its competing phases and elements may have used any of our builds. Put on one zero, their energies agreed within 0.13 meV per atom in nine of ten, but about one magnetic run in fifty ended in another state."}, "notes": ["A learned potential took the relaxation's first steps, and DFT finished it. No distortion of lower symmetry was looked for, except any that an order of spins or orbitals brings, so the crystal may be unstable against one.", "The values with spin–orbit coupling rest on a further run, with no atom moved and the spins started along c. All the others leave it out. With Pa to Cm we haven't tested the coupling's effect on the formation energy against measurement, and it can differ much between functionals and between programs.", "The hull is built from a list of measured and predicted phases of these elements, in the same method. Most of those were relaxed by a learned potential and then loosely by DFT, which in a few left the potential's cell as it was.", "In our tests the cohesive energies of Th to Cm missed by up to 1 eV per atom.", "A label such as K1 counts that element's sites, in the structure's order.", "The formation energy is relative to bcc K, bcc Li, α-U and trigonal Se.", "Our list of phases has no other structure of this formula, so none was compared.", "A partly filled 5f shell has several states in r²SCAN, and a calculation can end in one that is up to 0.1 eV per atom above the lowest, with another gap and another ranking of the magnetic orders.", "The moments on uranium are the spins alone, without the orbital moment, which opposes the spin and is usually as large or larger. The real moments on uranium, and their order, may be quite different, or they may vanish.", "Uranium has no stable isotope, so this crystal is radioactive.", "Its two gaps alone don't show whether spin–orbit coupling has inverted the bands.", "r²SCAN+rVV10 can give a metal moments that are too large, or that the real one lacks, and can choose the wrong order."], "caution": "Some of these results are doubtful; see the notes after them.", "structure": {"cell": {"a": 7.267, "b": 12.589, "c": 7.89, "beta": 107.75}, "sites": [["K", "2a", 0, 0, 0], ["K", "4g", 0, 0.3397, 0], ["Li", "2d", 0, 0.5, 0.5], ["U", "4h", 0, 0.1672, 0.5], ["Se", "4i", 0.2239, 0, 0.704], ["Se", "8j", 0.242, 0.327, 0.7075]], "relaxed_in": "r²SCAN+rVV10", "before_relaxation": {"source": "a calculated one from the Alexandria database", "space_group": "C2/m", "cell": {"a": 7.318, "b": 12.677, "c": 7.995, "beta": 107.69}, "sites": [["K", "2a", 0, 0, 0], ["K", "4g", 0, 0.3385, 0], ["Li", "2d", 0, 0.5, 0.5], ["U", "4h", 0, 0.1671, 0.5], ["Se", "4i", 0.2226, 0, 0.7009], ["Se", "8j", 0.2404, 0.3273, 0.7028]]}}, "values": {"formation_energy_eV_per_atom": -1.58, "energy_above_hull_meV_per_atom": 2, "cohesive_energy_eV_per_atom": 4.3, "band_gap_eV": 0.0, "states_at_fermi_level_per_eV_per_atom": 0.2, "unenhanced_sommerfeld_coefficient_mJ_per_K2_per_mol_of_atoms": 0.46, "density_g_per_cm3": 5.19, "volume_Å3_per_atom": 28.64, "magnetic_order": "ferromagnetic", "kind_of_order_is_decided_in_this_method": false, "net_moment_μB_per_formula_unit": 4.0, "formation_energy_with_spin_orbit_eV_per_atom": -1.584, "band_gap_with_spin_orbit_eV": 0.11, "dimensions_of_bonding": 3, "is_polar": false, "nearest_neighbours_Å": {"U–Se": 2.84, "Li–Se": 2.93, "K–Se": 3.23}, "neighbours": {"K1": "6 Se (2 at 3.23 and 4 at 3.31 Å) [KSe₆ octahedron, angles 78 to 102°]", "K2": "6 Se (2 at 3.26, 2 at 3.27 and 2 at 3.30 Å) [KSe₆ octahedron, angles 78 to 104°]", "Li": "6 Se (2 at 2.93 and 4 at 2.96 Å) [LiSe₆ octahedron, angles 85 to 95°]", "U": "6 Se at 2.84 Å [USe₆ octahedron, angles 84 to 93°]", "Se1": "2 U at 2.84 Å, 1 Li at 2.93 Å and 3 K (1 at 3.23 and 2 at 3.27 Å)", "Se2": "2 U at 2.84 Å, 1 Li at 2.96 Å and 3 K (1 at 3.26, 1 at 3.30 and 1 at 3.31 Å)"}, "lowest_mixture_of_other_formulas": [{"formula": "K2USe3", "space_group": "C2/m", "share_of_atoms": 0.5, "formation_energy_eV_per_atom": -1.606, "structure_is_by_analogy": true}, {"formula": "KLiUSe3", "space_group": "Cmcm", "share_of_atoms": 0.5, "formation_energy_eV_per_atom": -1.556, "structure_is_from": "OQMD"}], "energy_above_that_mixture_meV_per_atom": 2}, "notes_on_the_results": {"notes": ["The states at the Fermi level are averaged over about 0.1 eV. Its bands overlap so little that this average may be what gives it most of them, so they and the Sommerfeld coefficient are only rough.", "Through its 6 Se, Li shares edges with 6 U. Through its 6 Se, U shares edges with 3 Li and 3 U. That count leaves out K.", "The magnetic order is undecided, since the states that were compared may fill their orbitals differently.", "The gap depends on the magnetic order: on the k-points of the final runs in r²SCAN+rVV10, an order with opposed spins at +15.7 meV per U has a gap of about 0.4 eV, where the given order has none.", "Any gap is under 0.05 eV, as the valence and conduction bands touch or nearly do. r²SCAN puts the filled 5f levels of uranium too high and the empty ones too low, which can close a gap, and then makes its magnetic order unreliable.", "Its bands, in r²SCAN+rVV10, touch or overlap only slightly, and that functional can close a real gap."]}, "run_times": {"relaxation_and_ground_state": ["The learned potential PET-OMat, first guess at the structure, which DFT may not use (12 atoms): 10 s on 4 vCPUs (AMD EPYC).", "r²SCAN+rVV10 single point, 2 runs (12 atoms): 20 s (4×4×4 k-mesh, light settings) and 51 s (30 k-points, spin-polarised) on 4 vCPUs (Intel Xeon).", "r²SCAN+rVV10 single point, 14 runs (spin-polarised): from 11 s (24 atoms, 32 k-points, light settings) to 68 s (24 atoms, 90 k-points) on 16 vCPUs, summing to 7.7 min.", "r²SCAN+rVV10 relaxation, 7 runs (spin-polarised): from 62 s (12 atoms, 5×5×5 k-mesh, 2 steps) to 7.2 min (24 atoms, 32 k-points, 6 steps) on 16 vCPUs, summing to 27 min.", "r²SCAN+rVV10 relaxation, 3 runs (24 atoms, spin-polarised): from 5.2 min (60 k-points, 2 steps) to 15 min (32 k-points, 6 steps) on 32 vCPUs (Intel Xeon), summing to 33 min.", "r²SCAN+rVV10 single point, 2 runs (24 atoms, 75 k-points, spin-polarised): 3.6 to 4.7 min each on 32 vCPUs (Intel Xeon).", "r²SCAN+rVV10 single point (24 atoms, 60 k-points, spin-polarised): 7.6 min on 16 vCPUs (Intel Xeon).", "r²SCAN+rVV10 single point with band energies (12 atoms, 294 k-points, bands at 217 k-points, spin-polarised): 98 s on 16 vCPUs (Intel Xeon).", "r²SCAN+rVV10 single point with band energies, 3 runs (12 atoms, 294 k-points, spin-polarised): from 2.4 min (bands at 37 k-points) to 3.6 min (bands at 40 k-points) on 16 vCPUs (Intel Xeon), summing to 8.6 min.", "r²SCAN+rVV10 single point with density of states (12 atoms, 4×4×4 k-mesh, 8×8×8 k-mesh for the density of states, spin-polarised): 36 s on 16 vCPUs (AMD EPYC).", "r²SCAN+rVV10+SOC single point with density of states (12 atoms, 4×4×4 k-mesh, 8×8×8 k-mesh for the density of states): 14 min on 16 vCPUs (Intel Xeon).", "r²SCAN+rVV10+SOC single point with band energies, 2 runs (12 atoms, 4×4×4 k-mesh): 28 s (bands at 18 k-points) and 37 s (with a search for the band edges over many further k-points) on 16 vCPUs (AMD EPYC).", "Together these used 41 vCPU-hours."]}}